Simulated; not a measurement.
{"formula": "Al2WO6", "space_group": "P4_2/mnm", "property": "dielectric response", "method": {"name": "r²SCAN perturbation theory, at 0 K", "program": "dft", "known_error": "In our tests against measurements, in r²SCAN, electronic permittivities under 5, in transition metals' compounds, were typically 10% off (4 crystals), and static ones under 20 were 4% off (85, mostly measured at room temperature)."}, "notes": ["The indices and the reflectance, at normal incidence, hold well below the gap and above the vibrations, and the polarisability is by Clausius and Mossotti's relation. A single permittivity is a mean over directions, and the single index and the reflectance follow from the mean electronic permittivity. The principal indices are listed lowest first, and the birefringence is their spread.", "Tensors have x along a and y in the plane of a and b, and a Born tensor is that of the atom at its site's listed position, with a row for each direction of the field. An element's sites are numbered in the structure's order.", "The listed frequencies are harmonic, at Γ and transverse, with each degenerate set given once. Stability away from Γ wasn't calculated.", "The values leave out spin–orbit coupling.", "The remaining notes are on the crystal's structure and ground state.", "The gap in r²SCAN is typically 20 to 30% too narrow, by our tests."], "structure": {"cell": {"a": 4.486, "c": 8.604}, "sites": [["Al", "4e", 0, 0, 0.3359], ["W", "2a", 0, 0, 0], ["O", "4f", 0.3048, 0.3048, 0], ["O", "8j", 0.3017, 0.3017, 0.3338]], "relaxed_in": "r²SCAN", "starting_structure": "a calculated one from the Alexandria database"}, "values": {"static_permittivity": 19.4, "electronic_permittivity": 4.49, "ionic_permittivity": 14.9, "refractive_index": 2.12, "principal_refractive_indices": [2.079, 2.079, 2.199], "birefringence": 0.119, "reflectance_below_the_gap": 0.129, "electronic_polarisability_Å3_per_formula_unit": 11.1, "static_permittivity_tensor": [[18.9, 0, 0], [0, 18.9, 0], [0, 0, 20.5]], "electronic_permittivity_tensor": [[4.32, 0, 0], [0, 4.32, 0], [0, 0, 4.83]], "born_charges_e": [{"site": "Al", "mean": 3.53, "tensor": [[3.43, 0.42, 0], [0.42, 3.43, 0], [0, 0, 3.72]]}, {"site": "W", "mean": 7.32, "tensor": [[6.91, 0.47, 0], [0.47, 6.91, 0], [0, 0, 8.14]]}, {"site": "O1", "mean": -2.44, "tensor": [[-2.85, -1.49, 0], [-1.49, -2.85, 0], [0, 0, -1.62]]}, {"site": "O2", "mean": -2.37, "tensor": [[-2.02, -0.74, -0.83], [-0.74, -2.02, -0.83], [-0.69, -0.69, -3.09]]}], "infrared_active_frequencies_cm-1": [88, 275, 325, 332, 376, 398, 439, 468, 576, 579, 643, 704], "permittivity_that_each_adds": [0.48, 2.59, 1.81, 2.96, 2.93, 0.36, 2.06, 0.04, 0.05, 0.71, 0.76, 0.17], "other_optical_frequencies_cm-1": [174, 187, 255, 278, 283, 332, 333, 383, 428, 453, 459, 459, 480, 499, 499, 544, 556, 582, 679, 686, 736, 776, 813, 885, 905], "highest_polar_longitudinal_frequency_cm-1": 868}, "ground_state": {"method": "r²SCAN", "program": "dft", "energy_above_hull_meV_per_atom": 13, "magnetic_order": "none"}, "notes_on_the_results": {"notes": ["Of the 14.9 that the ions add to the mean permittivity, 2.96 comes from the vibration at 332 cm⁻¹ (kinetic energy 58% O and 39% W), 2.93 from that at 376 cm⁻¹ (65% Al and 32% O) and 2.59 from that at 275 cm⁻¹ (51% O and 40% W). The lowest vibration that adds 0.1 or more is at 88 cm⁻¹ (82% W and 13% Al), and adds 0.48. The polar vibrations' mean frequency, weighted by what each adds and taken over inverse squares, is 289 cm⁻¹.", "The lowest optical vibration's kinetic energy is 82% W and 13% Al, and the highest one's 96% O.", "The structure's symmetry forbids piezoelectricity."]}, "run_times": {"this_property": ["r²SCAN DFPT Γ-point phonons, permittivity and Born charges with their ground state (18 atoms, 100 k-points, further k-points of its own for the field's response): 31 s on 16 vCPUs (AMD EPYC)."]}}